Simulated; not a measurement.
{"property": "adsorption energy", "adsorbate": "SiH2Cl2", "adsorbate_name": "dichlorosilane", "adsorbate_formula": "H2Cl2Si", "surface": "a free monolayer of MoS₂", "series": ["Adsorption of the chlorosilanes on a free monolayer of MoS₂, changing the number of Cl", "Adsorption of the disubstituted silanes, SiH2X2, on a free monolayer of MoS₂, changing the group X", "Adsorption of SiH2Cl2 on layered materials, changing the material"], "definition": "The energy of the slab with one adsorbate, less those of the relaxed clean slab and the free adsorbate, so that a negative one means binding. It has no zero-point, thermal or spin–orbit term.", "method": "Plane-wave PAW DFT, with a dipole correction and Gaussian smearing of 0.01 eV, extrapolated to none. r²SCAN+rVV10 relaxed the slabs at a cutoff of 570 eV with a shifted 2×2 mesh. rev-vdW-DF2, RPBE-D3, HSE06-D3 and ωB97M-V are self-consistent single points on those structures, at 510 eV (570 for ωB97M-V). D3 is the dftd3 library's, with zero damping for RPBE and Becke–Johnson damping for HSE06. The free adsorbate is in a box, at Γ. The DFT code's cutoffs are the middle of a smooth edge, and its single points have its search for lower electronic states. The slab's runs have no spin, and that with the adsorbate was tested for a magnetic state.", "slab": "The sheet has the bulk crystal's lattice, and one atom is held so that it can't drift. Its cell has 32 S and 16 Mo, and one adsorbate on one side, which is 0.72 per nm².", "search": "The learned potential PET-MAD with D3 and another learned potential proposed poses from 208 starts and 72 further moves. DFT took a few steps in 10 trials, and went on to relax 4. The search was for the whole molecule, and didn't look for its reactions, whose products may lie much lower. Starts were put in contact, so a barrier may lie between the gas and a structure here.", "known_errors": "Against 9 measured energies of hydrocarbons, N₂ and CO on graphite or graphene, r²SCAN+rVV10 passed our check. It missed them by 0.01 eV on average (3% of their mean), and changes between like cases by 0.02 eV (7%). The other methods' errors in the energies were 6% in rev-vdW-DF2 and 6% in RPBE-D3. None of those adsorbates had Cl or Si, so this case counts as unchecked. In 76 adsorptions of molecules on silicon and, less often, its oxide and nitride, mostly weak ones, the mean differences from our values corrected to CCSD(T) were 8% (0.05 eV) for r²SCAN+rVV10, 10% for rev-vdW-DF2, 12% for ωB97M-V, 15% for RPBE-D3 and 17% for HSE06-D3. In 70 random cases, two searches that were at least as thorough as this one differed by over 0.05 eV in five (by up to 1.2 eV, or about 50%), and in a sixth only one of them found a minimum with the molecule whole. So a lower structure is missed in a few per cent or more. In 25 cases, 1.3 to 2 times the area moved the energy by 0.02 eV on average (1%), and 0.19 at most. In 27 cases on nine crystalline faces, a slab half as thick again moved it by 0.01 eV on average (1%) and 0.08 at most, but on rutile TiO₂(110) the thickness moved it by up to 0.3 eV (12%).", "adsorption_energy_eV": {"r²SCAN+rVV10": -0.32, "rev-vdW-DF2": -0.32, "RPBE-D3": -0.36, "HSE06-D3": -0.52, "ωB97M-V": -0.4}, "agreement": "The 5 functionals agree on the sign. They span 0.20 eV, or 62% of r²SCAN+rVV10's value.", "in_r²SCAN+rVV10": {"geometry": {"about": "A bond here is a distance within 0.4 Å of the sum of two covalent radii, or 0.3 Å with H.", "binding": "No atom of it is within bonding distance of the surface, and it has no ordinary hydrogen bond.", "pair_that_comes_nearest_to_a_bond_ang": {"adsorbate Si to surface S": 3.68}, "height_of_its_lowest_Cl_over_the_outermost_S_ang": 3.3, "its_most_changed_bonds_free_and_adsorbed_ang": {"Si–Cl": [[2.04, 2.042], [2.04, 2.042]], "Si–H": [[1.473, 1.474], [1.473, 1.473]]}, "largest_move_in_the_slab_but_for_H_ang": {"S": 0.01}, "shortest_distance_to_its_periodic_images_ang": 9.36}, "parts_of_the_energy_eV": {"straining_the_slab": 0.0, "straining_the_adsorbate": 0.0, "joining_the_two_in_those_shapes": -0.32}, "rVV10's_term_within_the_whole_eV": -0.24, "bader_charges_e": {"net_on_the_adsorbate's_atoms": 0.0}, "dipole_of_the_free_adsorbate_debye": 1.12, "shift_of_the_vacuum_level_on_adsorption_eV": -0.11, "vibrations": {"about": "Harmonic and unscaled. The slab is fixed. Modes against the surface are rough, and those under 100 cm⁻¹ aren't listed.", "free_per_cm": [2277, 2264, 956, 874, 713, 596, 584, 522, 186], "adsorbed_per_cm": [2274, 2259, 952, 863, 707, 594, 575, 519, 187], "change_of_zero_point_energy_on_adsorption_eV": 0.01}, "structure": {"about": "In Å, from the slab's nearest atom, with z along the outward normal.", "cell_ang": [[12.693, 0.0, 0.0], [-6.346, 10.992, 0.0], [0.0, 0.0, 24.0]], "adsorbate": ["Si -0.05 -0.55 3.64", "H -0.13 -1.68 2.70", "H -0.09 -0.98 5.04", "Cl -1.64 0.69 3.30", "Cl 1.70 0.45 3.32"], "nearest_atoms_of_the_slab": ["S 0.00 0.00 0.00", "S -1.59 -2.75 0.00", "S 1.59 -2.75 0.01", "S 3.18 0.00 0.00", "S -3.18 0.00 0.00", "S -1.59 2.75 0.01", "S 1.59 2.75 0.01", "Mo 0.00 -1.83 -1.55", "S 0.00 -5.50 0.01", "Mo -1.59 0.92 -1.55"]}}, "orbital_levels_from_the_vacuum_eV": {"about": "A thin slab's edges differ from a thick crystal's, and may be those of either face. An empty level within 1.2 eV of the vacuum is left out.", "r²SCAN+rVV10": {"clean_slab_over_the_whole_zone": {"highest_filled": -6.16, "lowest_empty": -4.4}, "free_adsorbate": {"highest_filled": -8.08}, "clean_slab_on_the_mesh": {"highest_filled": -6.19, "lowest_empty": -4.34}, "with_the_adsorbate_on_the_mesh": {"highest_filled": -6.07, "lowest_empty": -4.23, "shares_of_those_on_the_adsorbate": [0.01, 0.0]}}, "HSE06": {"clean_slab_over_the_whole_zone": {"highest_filled": -6.38, "lowest_empty": -4.23}, "free_adsorbate": {"highest_filled": -8.72}, "clean_slab_on_the_mesh": {"highest_filled": -6.44, "lowest_empty": -4.16}, "with_the_adsorbate_on_the_mesh": {"highest_filled": -6.34, "lowest_empty": -4.06, "shares_of_those_on_the_adsorbate": [0.0, 0.0]}}}, "runs_below": "They are those on the slab with its adsorbate, and any that ran out of memory. The references' had like inputs, and are left out with their warnings. The first steps were stopped after six on purpose, which the DFT code can call a failure.", "run_times": ["relaxations with a learned potential, and not DFT, 2 runs (53 atoms): 1 to 14 s each on one shared H100.", "anneals by molecular dynamics, and relaxations with a learned potential, and not DFT (53 atoms): 32 s on one shared H100.", "search for poses with the learned potential PET-MAD-S 1.6.0 and D3 (53 atoms): 502 s on 16 vCPUs (AMD EPYC).", "r²SCAN+rVV10 first steps from several poses in the DFT code, 3 runs (53 atoms): 152 to 342 s each on 8 vCPUs (AMD EPYC).", "r²SCAN+rVV10 relaxation, 2 runs (53 atoms): 35 to 36 s each on 8 vCPUs (AMD EPYC).", "r²SCAN+rVV10 forces at displaced structures, for vibrations, in the DFT code (53 atoms): 824 s on 8 vCPUs (AMD EPYC).", "r²SCAN+rVV10 single point, 2 runs (53 atoms): 383 to 385 s each on 8 vCPUs (AMD EPYC).", "rev-vdW-DF2 and RPBE single points (53 atoms): 38 s on 8 vCPUs (AMD EPYC).", "HSE06 single point (53 atoms): 25 s on one H100.", "ωB97M-V single point (53 atoms): 37 s on one H200."]}